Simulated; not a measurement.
{"formula": "K2PdH2F8", "space_group": "P2_1/c", "property": "relaxed structure and formation energy", "method": {"name": "r²SCAN", "program": "dft", "known_error": "On oxides and halides in our tests, it missed measured formation enthalpies by 0.07 eV per atom and volumes by 1% on average. Its competing phases and elements may have used any of our builds. Put on one zero, their energies agreed within 0.13 meV per atom in nine of ten, but about one magnetic run in fifty ended in another state."}, "notes": ["A learned potential took the relaxation's first steps, and DFT finished it. No distortion of lower symmetry was looked for, except any that an order of spins or orbitals brings, so the crystal may be unstable against one.", "The hull is built from a list of measured and predicted phases of these elements, in the same method. Most of those were relaxed by a learned potential and then loosely by DFT, which in a few left the potential's cell as it was.", "In our tests the cohesive energies of 22 transition metals missed by 0.4 eV per atom on average, and a compound carries its elements' errors in proportion.", "A label such as F1 counts that element's sites, in the structure's order.", "The formation energy is relative to bcc K, fcc Pd (ferromagnetic in r²SCAN, unlike the real metal; the moments lower that metal by about 10 meV per Pd atom), H₂ molecules and F₂ molecules.", "Our list of phases has no other structure of this formula, so none was compared.", "In our tests on compounds of Rh, Ir, Pd, Pt or Au with oxygen or a halogen, the gap in r²SCAN was typically 30 to 50% narrower than HSE06's, which may itself be too wide."], "values": {"formation_energy_eV_per_atom": -2.13, "energy_above_hull_meV_per_atom": 0, "cohesive_energy_eV_per_atom": 3.48, "band_gap_eV": 2.44, "gap_is_direct": false, "least_direct_gap_eV": 2.48, "density_g_per_cm3": 3.11, "volume_Å3_per_atom": 13.91, "magnetic_order": "none", "dimensions_of_bonding": 3, "is_polar": false, "nearest_neighbours_Å": {"H–F": 0.96, "Pd–F": 1.91, "K–F": 2.65}, "neighbours": {"K": "9 F at 2.65 to 2.89 Å", "Pd": "6 F (4 at 1.91 and 2 at 1.93 Å) [PdF₆ octahedron]", "H": "1 F at 0.96 Å, facing 1 F at 1.52 Å (F–H···F 174°)", "F1": "1 H at 1.52 Å (bonded to another atom), 1 Pd at 1.93 Å and 2 K at 2.80 and 2.86 Å", "F2 and F3": "1 Pd at 1.91 Å and 2 K at 2.65 to 2.80 Å", "F4": "1 H at 0.96 Å and 3 K (1 at 2.75, 1 at 2.87 and 1 at 2.89 Å)"}, "shortest_distances_of_other_pairs_Å": {"K–Pd": 3.71}, "lowest_mixture_of_other_formulas": [{"formula": "K2PdF6", "space_group": "P-3m1", "share_of_atoms": 0.692, "formation_energy_eV_per_atom": -2.335, "structure_is_from": "the Materials Project"}, {"formula": "HF", "space_group": "Cmc2_1", "share_of_atoms": 0.308, "formation_energy_eV_per_atom": -1.647, "structure_is_from": "our own calculations"}], "energy_above_that_mixture_meV_per_atom": -6}, "structure": {"cell": {"a": 5.349, "b": 7.942, "c": 8.519, "beta": 92.38}, "sites": [["K", "4e", 0.427, 0.1877, 0.7165], ["Pd", "2a", 0, 0, 0], ["H", "4e", 0.1439, 0.6609, 0.0495], ["F", "4e", 0.0922, 0.2318, 0.9665], ["F", "4e", 0.1727, 0.0035, 0.2014], ["F", "4e", 0.2969, 0.5713, 0.4026], ["F", "4e", 0.3019, 0.6034, 0.0569]], "relaxed_in": "r²SCAN", "before_relaxation": {"source": "a guess, made by putting other elements into another crystal's structure, and relaxing or resizing it with learned potentials", "space_group": "P2_1/c", "cell": {"a": 5.335, "b": 8.021, "c": 8.602, "beta": 92.47}, "sites": [["K", "4e", 0.4238, 0.1884, 0.7116], ["Pd", "2a", 0, 0, 0], ["H", "4e", 0.154, 0.6687, 0.0489], ["F", "4e", 0.0851, 0.2311, 0.9657], ["F", "4e", 0.1849, 0.0046, 0.1964], ["F", "4e", 0.2926, 0.567, 0.3954], ["F", "4e", 0.3144, 0.6137, 0.0556]]}}, "notes_on_the_results": {"notes": ["No moments survive from a start with parallel spins.", "The band gap is indirect, from the zone-boundary point k = (0.5, 0.5, −0.5) to Γ. The least direct gap lies at the zone-boundary point k = (0.5, 0, 0). Here k is in the reciprocal axes of the conventional cell."]}, "run_times": {"relaxation_and_ground_state": ["The learned potential PET-MAD, first guess at the structure, which DFT may not use (26 atoms): 13 s on 4 vCPUs (AMD EPYC).", "r²SCAN single point (26 atoms, 24 k-points, spin-polarised): 37 s on 4 vCPUs (Intel Xeon).", "r²SCAN single point (26 atoms, 112 k-points): 9 s on 16 vCPUs (AMD EPYC).", "r²SCAN relaxation (26 atoms, 24 k-points, 6 steps): 9 s on 16 vCPUs (AMD EPYC).", "r²SCAN single point with band energies, 2 runs (26 atoms, 24 k-points): 7 s (bands at 25 k-points) and 26 s (bands at 71 k-points) on 16 vCPUs.", "Together these used 17 vCPU-minutes."]}}